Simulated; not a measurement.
{"formula": "SbP2O6", "space_group": "Cmcm", "property": "surface energy and work function", "of": {"face": "(1 1 1)", "termination": "half a plane of O, with PO at 0.55 Å beneath it as cut"}, "method": {"name": "r²SCAN on a slab", "program": "dft", "known_error": "In our r²SCAN tests, work functions were 0.2 eV too low on average and up to 0.7 (37 faces of 16 crystals), and five elements' mean surface energies within 21% of measurement; compounds' are untested."}, "notes": ["The surface stress is rough: in our test on one face of a metal, it went from 0.8 to 1.9 N/m with the mesh and the thickness.", "The cut leaves half of one plane on each side, and a face that ends in a whole plane can have very different values.", "The cut breaks 6.5 P–O (1.48 to 1.61 Å) bonds per nm², for the two new faces together.", "The slab is bare and stoichiometric. A learned potential (PET-OMat) chose its cut and starting positions, from which r²SCAN relaxed it, with its middle held. A reconstruction may have been missed, and no other thickness was tried.", "The values leave out spin–orbit coupling."], "caution": "Some of these results are doubtful; see the notes after them.", "values": {"surface_energy_J_per_m2": 0.27, "work_function_eV": null, "tensile_surface_stress_averaged_over_directions_N_per_m": 1.4, "outer_atoms_move_out_from_slab_middle_A": {"O": -1.27}}, "structure": {"cell": {"a": 11.105, "b": 8.945, "c": 5.031}, "sites": [["Sb", "4c", 0, 0.0867, 0.25], ["P", "8g", 0.1978, 0.413, 0.25], ["O", "8e", 0.3587, 0, 0], ["O", "8g", 0.1446, 0.2597, 0.25], ["O", "8g", 0.1689, 0.9242, 0.25]], "relaxed_in": "r²SCAN", "starting_structure": "a calculated one from the Alexandria database", "slab": {"atoms": 54, "thickness_A": 12.2, "surface_cell": {"a": 7.13, "b": 8.73, "gamma": 80.0}}}, "ground_state": {"method": "r²SCAN", "program": "dft", "energy_above_hull_meV_per_atom": 95, "magnetic_order": "none"}, "notes_on_the_results": {"notes": ["The crystal has next to no gap, but the slab has one of 1.43 eV, and its Fermi level is taken at the middle of that. So its levels are unreliable, and aren't given as values.", "By its gap, even the slab's middle seems to have lost the crystal's carriers. So the surface energy and stress may depend on the slab's thickness, and needn't be a thick crystal's.", "Relaxing moves O atoms by up to 1.8 Å, so the values are of a face that has rearranged, and may no longer end as it was cut.", "The atoms of so soft a crystal can stay where the learned potential left them, with forces under the limit, so the outer atoms' moves are unsure.", "The remaining notes are on the crystal's structure and ground state.", "The ground state's bands, in r²SCAN, touch or overlap only slightly, and that functional can close a real gap."]}, "run_times": {"this_property": ["The learned potential PET-OMat, first guess at the structure, which DFT may not use (18 atoms): 8 s on 4 vCPUs (AMD EPYC).", "The learned potential PET-OMat, screening and relaxations of candidate slabs, 4 runs: from 2.5 min (at most 112 atoms, 1 face) to 12 min (at most 112 atoms, 12 faces) on 16 vCPUs (AMD EPYC), summing to 30 min.", "r²SCAN relaxation in a fixed cell, 4 runs (cell with vacuum): from 35 s (36 atoms, 48 k-points, 9 steps) to 2.7 min (54 atoms, 30 k-points, 8 steps) on 16 vCPUs, summing to 7.0 min.", "r²SCAN single point, 7 runs: from 31 s (18 atoms, 880 k-points) to 1.7 min (72 atoms, 42 k-points, cell with vacuum) on 16 vCPUs, summing to 7.3 min.", "r²SCAN single point with band energies, 2 runs (cell with vacuum): 69 s (36 atoms, 88 k-points, bands at 22 k-points) and 2.3 min (54 atoms, 56 k-points, bands at 20 k-points) on 16 vCPUs (Intel Xeon).", "Together these used 13 vCPU-hours.", "These runs were for 4 cuts of its faces together."]}}